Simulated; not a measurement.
{"formula": "CaYNi", "space_group": "C2/m", "property": "electric field gradients and quadrupole couplings", "method": {"name": "r²SCAN", "program": "our DFT code", "known_error": "These runs use our DFT code's usual PAW data, as the ground state did."}, "notes": ["The gradients are for atoms at rest. Vzz is the tensor's principal value of largest size. A coupling is the size of eQVzz/h, for the isotope's tabulated quadrupole moment Q (Stone, IAEA, INDC(NDS)-0833, 2021).", "The gradients are those of the magnetic state, whose order, uneven filling of the orbitals or slight distortion can give a site a gradient or an asymmetry that the structure's symmetry forbids. Where it makes a site's atoms differ, the largest is given. An NQR line leaves out the hyperfine field of that order, which would split it."], "caution": "Some of these results are doubtful; see the notes after them.", "structure": {"cell": {"a": 14.831, "b": 3.968, "c": 5.591, "beta": 99.61}, "sites": [["Ca", "4i", 0.0853, 0, 0.2919], ["Y", "4i", 0.3312, 0, 0.1739], ["Ni", "4i", 0.264, 0, 0.6334]], "relaxed_in": "r²SCAN", "starting_structure": "a calculated one from the Alexandria database"}, "values": {"sites": {"Ca": {"Vzz_1e21_V_per_m2": -2.64, "asymmetry": 0.81, "Vzz_axis": "at 42° to its shortest bond (to Ni)", "isotope": "43Ca", "quadrupole_coupling_size_MHz": 2.6, "highest_NQR_line_MHz": 0.519}, "Y": {"Vzz_1e21_V_per_m2": 3.52, "asymmetry": 0.06}, "Ni": {"Vzz_1e21_V_per_m2": 1.92, "asymmetry": 0.05, "isotope": "61Ni", "quadrupole_coupling_size_MHz": 7.54, "highest_NQR_line_MHz": 3.77}}}, "ground_state": {"method": "r²SCAN", "program": "our DFT code", "energy_above_hull_meV_per_atom": 87, "magnetic_order": "ferromagnetic", "kind_of_order_is_decided_in_this_method": false}, "notes_on_the_results": {"notes": ["The gradient at Ni is less sure than the known error says. In our repeats of gradients over 0.3 × 10²¹ V/m² that passed our other checks, our DFT code's and VASP's sizes differed by over a quarter at 17 of 48 sites of Ni, against 4% of the sites of most other elements.", "At Y and Ni, a coarser mesh of k-points may change the gradient by up to a quarter, or by 0.04 × 10²¹ V/m² where it is small.", "Where the asymmetry is near 1, Vzz's sign and axis say little.", "The remaining notes are on the crystal's structure and ground state.", "Another structure of this formula, one from Alexandria in space group Cmcm, lies 61 meV per atom below the crystal.", "The magnetic order is undecided, since the lowest states are too close to rank with confidence. DFT often gives a metal weak moments that the real one lacks, so this one's may not be real."]}, "run_times": {"this_property": ["Our DFT code, r²SCAN single point with electric field gradients (6 atoms, 2,880 k-points, spin-polarised): 4.8 min on 16 vCPUs (Intel Xeon).", "Our DFT code, r²SCAN single point with electric field gradients on a coarser k-mesh as a check (6 atoms, 1,200 k-points, spin-polarised): 94 s on 16 vCPUs (Intel Xeon).", "Together these used 1.7 vCPU-hours."]}}